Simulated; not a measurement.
{"formula": "Ti6PtSn", "space_group": "Pm-3", "property": "plasma frequency and Fermi velocity", "method": {"name": "r²SCAN", "program": "The DFT code and BoltzTraP2 26.3.1", "known_error": "In our tests on 28 metals, its plasma frequencies missed the measured ones by 13% in the median and were mostly too high, most of all in the magnets Fe and FeSn, at 1.7 and 2.6 times the measured."}, "notes": ["BoltzTraP2 interpolated the bands from 589 irreducible k-points. The sums over the Fermi surface are at 300 K, without spin–orbit coupling. The plasma frequency is Drude's, unscreened. All electrons are taken to have one mean free path λ, which isn't calculated. Correlations that make electrons heavier are left out.", "These are the figures of the magnetic order that is given, and can change much with that order."], "caution": "The crystal's structure or ground state is in some doubt; see the notes after the results.", "structure": {"cell": {"a": 5.119}, "sites": [["Ti", "6f", 0.2396, 0, 0.5], ["Pt", "1a", 0, 0, 0], ["Sn", "1b", 0.5, 0.5, 0.5]], "relaxed_in": "r²SCAN", "starting_structure": "a calculated one from the Open Quantum Materials Database"}, "values": {"plasma_frequency_eV": 2.43, "rms_fermi_velocity_1e5_m_per_s": 1.89, "resistivity_times_mean_free_path_1e-16_ohm_m2": 17.3, "spin_polarisation_of_current_percent": 1}, "ground_state": {"method": "r²SCAN", "program": "dft", "energy_above_hull_meV_per_atom": 24, "magnetic_order": "ferromagnetic", "kind_of_order_is_decided_in_this_method": false}, "notes_on_the_results": {"notes": ["The mean plasma frequency is 1.73 eV for the majority spin and 1.71 eV for the minority spin, which add in squares. In these sums the two spins have 0.52 and 0.54 states per eV and atom, with root-mean-square velocities of 1.92 and 1.86 × 10⁵ m/s. With one relaxation time, the current's spin polarisation is 1%, in favour of the majority spin.", "The remaining notes are on the crystal's structure and ground state.", "The magnetic order is undecided, since the lowest states are too close to rank with confidence. DFT often gives a metal weak moments that the real one lacks, so this one's may not be real."]}, "run_times": {"this_property": ["r²SCAN single point with band energies, 7 runs (8 atoms, 686 k-points, spin-polarised): from 10 s (bands at 45 k-points) to 26 s (bands at 320 k-points) on 16 vCPUs (AMD EPYC), summing to 2.2 min.", "BoltzTraP2, band interpolation and Boltzmann transport, 4 runs (8 atoms, 18 bands): from 6 s (45 irreducible k-points) to 8 s (589 irreducible k-points) on 4 vCPUs (AMD EPYC), summing to 26 s.", "Together these used 38 vCPU-minutes."]}}